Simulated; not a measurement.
{"formula": "PtCrSbO6", "space_group": "P4_2nm", "property": "phonon spectrum", "method": {"name": "harmonic phonons by finite displacements in r²SCAN+U", "program": "The DFT code for the forces and phonopy 4.13 for the interpolation, with our own scripts for the force constants and sums", "known_error": "In our tests of r²SCAN on magnetic insulators, mostly with a U, the highest optical frequency at Γ, without any longitudinal shift, was typically 1% from the measured one and at worst 35% (17 crystals), and the entropy, which lacks the spins' part, up to 22% too low (4)."}, "notes": ["The force constants are from frozen waves at 6 distinct wavevectors, on a superlattice that is at least 9 Å across.", "The LO–TO splitting is from Born charges and ε∞ found by perturbation theory with PBEsol+U, on the crystal as relaxed in PBEsol+U, with a U of 2.8 eV on Cr, so the longitudinal modes and the highest frequency are less sure than the rest.", "On a superlattice under 10 Å across the displacements may be off by 5% or more, since it has few of the long waves on which they rest.", "The sums over the modes are given whether or not the crystal survives to each temperature, and leave out anharmonicity, thermal expansion and the spins' part.", "An instability between the calculated wavevectors could be missed, as could a weak one to a uniform strain.", "The Debye temperature is that of a Debye spectrum with the same mean frequency, and can lie far from the usual one, which rests on the sound waves.", "The dispersion's lines are in the reciprocal axes of the conventional cell, and run from Γ up to the wave that doubles the primitive cell. A point with * is interpolated, which is least sure for the lowest branches, and can make a real mode imaginary. At ζ = 0 the longitudinal modes have their shift for that direction. On a superlattice under 10 Å across, a low mode with * can be off by half or more, as one was in our test of HfVGe.", "The values leave out spin–orbit coupling.", "The remaining notes are on the crystal's structure and ground state.", "In our tests on oxides, the gap in r²SCAN with a U missed measured ones by 0.5 eV on average, and was about as often too wide as too narrow.", "r²SCAN+U can choose the wrong magnetic order, or give one to a crystal that really has none."], "structure": {"cell": {"a": 4.579, "c": 9.303}, "sites": [["Pt", "2a", 0, 0, 0], ["Cr", "2a", 0, 0, 0.3335], ["Sb", "2a", 0, 0, 0.6657], ["O", "4c", 0.1924, 0.1924, 0.1694], ["O", "4c", 0.1917, 0.1917, 0.4995], ["O", "4c", 0.194, 0.194, 0.8314]], "relaxed_in": "r²SCAN+U (U = 1 eV on Cr)", "starting_structure": "a calculated one from the Alexandria database"}, "values": {"has_imaginary_modes": false, "highest_frequency_cm-1": 805, "optical_frequencies_at_gamma_cm-1": [91, 124, 124, 162, 162, 182, 205, 211, 211, 240, 240, 244, 254, 280, 280, 285, 286, 286, 305, 306, 306, 329, 329, 331, 339, 344, 362, 528, 528, 562, 562, 578, 583, 583, 584, 590, 614, 614, 622, 631, 631, 659, 666, 682, 682, 698, 712, 754, 762, 788, 790], "frequencies_at_zone_boundary_cm-1": {"Z": [65, 65, 73, 73, 137, 137, 146, 146, 189, 189, 211, 211, 230, 230, 244, 244, 273, 273, 286, 286, 287, 287, 312, 312, 331, 331, 342, 342, 363, 363, 529, 529, 560, 560, 582, 582, 589, 589, 617, 617, 630, 630, 631, 631, 681, 681, 685, 685, 714, 714, 758, 758, 789, 789], "M": [105, 105, 137, 137, 139, 139, 162, 162, 192, 192, 208, 208, 231, 231, 241, 241, 265, 265, 266, 266, 266, 266, 319, 319, 339, 339, 352, 352, 369, 369, 535, 535, 569, 569, 581, 581, 586, 586, 602, 602, 616, 616, 618, 618, 633, 633, 680, 680, 735, 735, 756, 756, 790, 790], "A": [117, 117, 122, 122, 153, 153, 168, 178, 205, 205, 205, 210, 222, 230, 240, 242, 242, 245, 258, 258, 266, 266, 295, 295, 351, 351, 365, 369, 375, 375, 535, 535, 568, 568, 577, 579, 586, 586, 599, 604, 612, 619, 619, 626, 631, 631, 679, 679, 731, 744, 753, 759, 789, 790], "R": [124, 124, 153, 153, 160, 160, 167, 167, 188, 188, 208, 208, 217, 217, 242, 242, 258, 258, 268, 268, 284, 284, 293, 293, 334, 334, 346, 346, 376, 376, 541, 541, 569, 569, 581, 581, 594, 594, 604, 604, 616, 616, 662, 662, 677, 677, 716, 716, 727, 727, 751, 751, 770, 770], "X": [126, 126, 145, 145, 160, 160, 173, 173, 179, 179, 198, 198, 223, 223, 235, 235, 262, 262, 281, 281, 290, 290, 303, 303, 324, 324, 350, 350, 368, 368, 539, 539, 570, 570, 575, 575, 592, 592, 610, 610, 615, 615, 663, 663, 679, 679, 715, 715, 724, 724, 744, 744, 779, 779]}, "dispersion_cm-1": {"(ζ, 0, 0)": {"ζ = 0": [0, 0, 0, 91, 124, 124, 162, 162, 182, 205, 211, 217, 240, 244, 245, 254, 280, 280, 285, 286, 292, 305, 306, 307, 329, 331, 339, 344, 354, 362, 528, 529, 562, 562, 578, 583, 584, 584, 591, 614, 617, 622, 631, 652, 659, 666, 682, 698, 712, 754, 756, 762, 788, 790], "ζ = 1/4*": [68, 92, 101, 131, 132, 146, 155, 174, 175, 195, 206, 218, 220, 233, 249, 254, 263, 277, 284, 285, 290, 292, 300, 310, 321, 333, 339, 350, 358, 370, 535, 543, 551, 566, 570, 581, 583, 596, 609, 617, 618, 628, 640, 657, 663, 679, 689, 699, 707, 745, 755, 760, 782, 787], "ζ = 1/2": [126, 126, 145, 145, 160, 160, 173, 173, 179, 179, 198, 198, 223, 223, 235, 235, 262, 262, 281, 281, 290, 290, 303, 303, 324, 324, 350, 350, 368, 368, 539, 539, 570, 570, 575, 575, 592, 592, 610, 610, 615, 615, 663, 663, 679, 679, 715, 715, 724, 724, 744, 744, 779, 779]}, "(ζ, ζ, 0)": {"ζ = 0": [0, 0, 0, 91, 124, 124, 162, 162, 182, 205, 211, 217, 240, 244, 245, 254, 280, 280, 285, 286, 292, 305, 306, 307, 329, 331, 339, 344, 354, 362, 528, 529, 562, 562, 578, 583, 584, 584, 591, 614, 617, 622, 631, 652, 659, 666, 682, 698, 712, 754, 756, 762, 788, 790], "ζ = 1/4*": [67, 94, 130, 143, 155, 158, 159, 172, 172, 193, 194, 219, 219, 232, 247, 250, 256, 263, 267, 285, 287, 298, 303, 313, 323, 336, 339, 347, 368, 371, 533, 550, 557, 565, 571, 585, 586, 589, 599, 615, 620, 627, 628, 635, 673, 680, 682, 706, 714, 736, 740, 762, 774, 805], "ζ = 1/2": [105, 105, 137, 137, 139, 139, 162, 162, 192, 192, 208, 208, 231, 231, 241, 241, 265, 265, 266, 266, 266, 266, 319, 319, 339, 339, 352, 352, 369, 369, 535, 535, 569, 569, 581, 581, 586, 586, 602, 602, 616, 616, 618, 618, 633, 633, 680, 680, 735, 735, 756, 756, 790, 790]}, "(0, 0, ζ)": {"ζ = 0": [0, 0, 0, 91, 124, 124, 161, 161, 182, 205, 211, 211, 240, 240, 244, 254, 280, 280, 286, 286, 291, 305, 306, 306, 329, 329, 331, 339, 344, 362, 528, 528, 562, 562, 583, 583, 584, 590, 614, 614, 622, 631, 631, 659, 666, 678, 682, 682, 705, 712, 754, 762, 788, 790], "ζ = 1/4*": [34, 34, 71, 103, 103, 109, 177, 177, 180, 184, 211, 211, 229, 237, 237, 268, 274, 275, 275, 287, 287, 300, 310, 310, 330, 330, 340, 344, 346, 366, 529, 529, 561, 561, 583, 583, 586, 590, 615, 615, 624, 630, 630, 643, 680, 681, 681, 682, 709, 713, 755, 761, 788, 790], "ζ = 1/2": [65, 65, 73, 73, 137, 137, 146, 146, 189, 189, 211, 211, 230, 230, 244, 244, 273, 273, 286, 286, 287, 287, 312, 312, 331, 331, 342, 342, 363, 363, 529, 529, 560, 560, 582, 582, 589, 589, 617, 617, 630, 630, 631, 631, 681, 681, 685, 685, 714, 714, 758, 758, 789, 789]}}, "density_of_states": {"bin_width_cm-1": 50, "percent_of_modes": [0, 2, 7, 11, 11, 12, 8, 6, 0, 0, 3, 12, 10, 7, 6, 6, 0]}, "mean_frequency_cm-1": 420, "mean_frequency_by_element_cm-1": {"Pt": 210, "Cr": 321, "Sb": 240, "O": 502}, "debye_temperature_of_the_mean_frequency_K": 807, "widest_gap_cm-1": 146, "branch_groups": [{"branches": 30, "range_cm-1": [0, 382], "kinetic_energy_percent": {"O": 45, "Pt": 19, "Sb": 19, "Cr": 18}}, {"branches": 24, "range_cm-1": [528, 805], "kinetic_energy_percent": {"O": 94}}], "zero_point_energy_meV_per_atom": 78.2, "vibrational_free_energy_meV_per_atom": {"50 K": 78, "100 K": 77, "200 K": 71, "298 K": 58, "600 K": -16, "1000 K": -167}, "vibrational_entropy_J_per_K_mol_atoms": {"50 K": 0.6, "100 K": 3.1, "200 K": 9.7, "298 K": 15.8, "600 K": 30.1, "1000 K": 42.0}, "isochoric_heat_capacity_J_per_K_mol_atoms": {"50 K": 1.6, "100 K": 6.1, "200 K": 13.2, "298 K": 17.5, "600 K": 22.5, "1000 K": 24.0}, "isochoric_specific_heat_at_298_K_J_per_g_K": 0.34, "mean_on_site_force_constant_N_per_m": {"Pt": 700, "Cr": 362, "Sb": 542, "O": 277}, "rms_displacement_along_one_axis_at_298_K_Å": {"Pt": 0.044, "Cr": 0.052, "Sb": 0.048, "O": 0.073}, "rms_displacement_along_one_axis_at_0_K_Å": {"Pt": 0.023, "Cr": 0.034, "Sb": 0.027, "O": 0.052}, "rms_displacement_by_axis_at_298_K_Å": {"Pt": {"c": 0.041, "perpendicular to c": 0.045}, "Cr": {"c": 0.048, "perpendicular to c": 0.054}, "Sb": {"c": 0.044, "perpendicular to c": 0.05}, "O": {"c": 0.058, "perpendicular to c": 0.079}}}, "ground_state": {"method": "r²SCAN+U", "program": "dft", "energy_above_hull_meV_per_atom": 0, "magnetic_order": "antiferromagnetic"}, "notes_on_the_results": {"notes": ["The optical frequencies at Γ are without the shift of the longitudinal modes, which takes none above the highest.", "The zone's boundary is listed only where a wave doubles the cell. The softest mode there has 41% of its kinetic energy on Pt, 28% on Sb, 20% on O and 10% on Cr, and moves the atoms mostly perpendicular to c.", "The forces are those of its calculated antiferromagnetic order at 0 K."]}, "run_times": {"this_property": ["r²SCAN+U single point, 75 runs (spin-polarised): from 16 s (36 atoms, 64 k-points) to 2.3 min (72 atoms, 32 k-points) on 16 vCPUs (AMD EPYC), summing to 83 min.", "PBEsol+U single point (36 atoms, 32 k-points, spin-polarised): 27 s on 4 vCPUs (AMD EPYC).", "PBEsol+U single point (36 atoms, 100 k-points, spin-polarised): 19 s on 16 vCPUs (AMD EPYC).", "PBEsol+U relaxation (36 atoms, 32 k-points, spin-polarised, 6 steps): 19 s on 16 vCPUs (AMD EPYC).", "PBEsol+U single point with band energies, 2 runs (36 atoms, 100 k-points, spin-polarised): 31 s (bands at 18 k-points) and 44 s (bands at 40 k-points) on 16 vCPUs (AMD EPYC).", "PBEsol+U DFPT permittivity and Born charges with their ground state (36 atoms, 75 k-points, further k-points of its own for the field's response, spin-polarised): 1.9 min on 16 vCPUs (AMD EPYC).", "phonopy, phonon spectrum and thermal properties from given force constants (18 atoms): 3 s on 4 vCPUs (AMD EPYC).", "phonopy, phonon density of states from given force constants (18 atoms): 2 s on 4 vCPUs (AMD EPYC).", "phonopy, phonon dispersion from given force constants (18 atoms): 2 s on 4 vCPUs (AMD EPYC).", "Together these used 23 vCPU-hours."]}}